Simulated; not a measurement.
{"formula": "SrCa5Cd4", "space_group": "P4/mmm", "property": "Bader charges", "method": {"name": "r²SCAN, with Bader's analysis of the density", "program": "our DFT code", "known_error": "In our tests on over 100 crystals, our DFT code's and VASP's mean charges of an element differed by 0.01 e in the median, and by about 0.3 e at most, in perchlorates, where our DFT code's match a calculation with all the electrons."}, "notes": ["Sites are numbered by element in the order of the structure's list, and are given only where an element's atoms differ by 0.05 e or more.", "A Bader charge is not an oxidation state: in a salt it's usually smaller, and in an alloy it also counts how the atoms share the space.", "Our own script averages the atoms' charges, and gives any maximum of the density on a bond between two like atoms of a non-metal or metalloid to those atoms.", "Electrons between the atoms, as in an electride, count as an atom's unless the density has a maximum there."], "caution": "Some of these results are doubtful; see the notes after them.", "values": {"mean_charges_e": {"Sr": null, "Ca": 1.2, "Cd": -1.51}, "charges_of_unlike_sites_e": {"Ca1": 1.31, "Ca2": 1.04, "Ca3": 1.31, "Cd1": -1.69, "Cd2": -1.32}, "mean_basin_volumes_Å3": {"Sr": 34.6, "Ca": 18.9, "Cd": 43.8}, "electrons_outside_the_atoms_per_formula_unit": null}, "structure": {"cell": {"a": 3.862, "c": 21.396}, "sites": [["Sr", "1a", 0, 0, 0], ["Ca", "1d", 0.5, 0.5, 0.5], ["Ca", "2h", 0.5, 0.5, 0.1489], ["Ca", "2h", 0.5, 0.5, 0.3239], ["Cd", "2g", 0, 0, 0.2345], ["Cd", "2g", 0, 0, 0.4123]], "relaxed_in": "r²SCAN", "starting_structure": "a calculated one from the Alexandria database"}, "ground_state": {"method": "r²SCAN", "program": "our DFT code", "energy_above_hull_meV_per_atom": 14, "magnetic_order": "none"}, "notes_on_the_results": {"notes": ["The density has maxima away from the nuclei, whose 0.76 electrons per formula unit belong to no atom.", "Some are so faint that a small change of the density could remove them. Sr has +0.76 e with them and about +0.26 without, so its charge is not settled.", "The basins leave out 5% of the cell, where the density is under 0.001 electrons per bohr³ or belongs to no atom."]}, "run_times": {"this_property": ["Our DFT code, r²SCAN single point with Bader charges (10 atoms, 324 k-points): 38 s on 4 vCPUs (Intel Xeon)."]}}